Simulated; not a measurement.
{"formula": "Tl2Se3", "space_group": "C2/c", "property": "Seebeck coefficient against doping and temperature", "of": {"carriers": "electrons"}, "method": {"name": "Boltzmann equation at a constant relaxation time, on r²SCAN's bands with spin–orbit coupling and without rVV10", "program": "The DFT code and BoltzTraP2 26.3.1", "known_error": "In our tests on 18 doped crystals with gaps under 1 eV in r²SCAN, it missed 76 measured coefficients by 24 μV/K in the median, and nine in ten by under 100."}, "notes": ["BoltzTraP2 interpolated the bands from 617 k-points that symmetry leaves distinct, and misses further points near the edges by about 2 meV.", "Each mass is that of one parabolic band with as many electrons and the same conductivity or Seebeck coefficient. Those are of the electrons alone, and count the undoped crystal's own among them.", "The values without an axis are for grains of all orientations side by side. In so low a symmetry the axes are the conductivity's principal ones, which are found anew at each doping and temperature.", "While one sign of carrier conducts, the coefficient depends on how the relaxation time changes with energy, and not on its length. The second set of values has scattering in proportion to the density of states, which in doped crystals missed measurements by more, nearly always falling short, and sometimes had the wrong sign.", "Doping only moves the Fermi level in the static crystal's bands, which is crude at 10²¹ per cm³. Phonon drag and polarons are left out, and whether the crystal can be so doped or so heated isn't calculated.", "The remaining notes are on the crystal's structure and ground state.", "Without spin–orbit coupling, a narrow gap in r²SCAN+rVV10 of a compound of Sb, Te, Hg or Tl can be too wide as well as too narrow."], "caution": "Some of these results are doubtful; see the notes after them.", "structure": {"cell": {"a": 12.503, "b": 6.338, "c": 7.442, "beta": 110.74}, "sites": [["Tl", "8f", 0.1104, 0.1724, 0.4719], ["Se", "4e", 0, 0.644, 0.25], ["Se", "8f", 0.1869, 0.3373, 0.0648]], "relaxed_in": "r²SCAN+rVV10", "starting_structure": "a calculated one from the Materials Project"}, "values": {"net_doping_per_cm3": [1e+18, 1e+19, 1e+20, 1e+21], "seebeck_coefficient_microvolt_per_K": {"300 K": [-385, -204, -95, -42], "600 K": [-524, -333, -175, -74], "900 K": [-410, -408, -237, -98]}, "seebeck_coefficient_with_scattering_by_density_of_states_microvolt_per_K": {"300 K": [-308, -127, -26, -10], "600 K": [-414, -222, -71, -16], "900 K": [-403, -292, -121, -28]}, "seebeck_coefficient_by_axis_microvolt_per_K": {"best conducting": {"300 K": [-385, -202, -89, -46], "600 K": [-520, -329, -173, -80], "900 K": [-458, -410, -238, -105]}, "second": {"300 K": [-384, -205, -99, -37], "600 K": [-528, -338, -178, -66], "900 K": [-399, -407, -236, -89]}, "third": {"300 K": [-388, -210, -101, -39], "600 K": [-528, -340, -176, -69], "900 K": [-307, -401, -234, -92]}}, "conductivity_over_relaxation_time_1e18_per_ohm_m_s": {"300 K": [0.12, 1.2, 9.9, 66], "600 K": [0.1, 1.0, 9.0, 63], "900 K": [0.21, 0.88, 7.9, 58]}, "conductivity_over_relaxation_time_by_axis_1e18_per_ohm_m_s": {"best conducting": {"300 K": [0.19, 1.9, 15, 100], "600 K": [0.16, 1.5, 13, 96], "900 K": [0.31, 1.3, 12, 90]}, "second": {"300 K": [0.11, 1.1, 9.4, 65], "600 K": [0.097, 0.95, 8.7, 60], "900 K": [0.21, 0.84, 7.6, 54]}, "third": {"300 K": [0.061, 0.59, 5.5, 34], "600 K": [0.054, 0.53, 4.9, 32], "900 K": [0.13, 0.47, 4.3, 30]}}, "undoped_seebeck_coefficient_microvolt_per_K": {"600 K": -447, "900 K": -345}, "undoped_seebeck_coefficient_with_scattering_by_density_of_states_microvolt_per_K": {"600 K": -611, "900 K": -415}, "undoped_seebeck_coefficient_by_axis_microvolt_per_K": {"best conducting": {"600 K": -560, "900 K": -420}, "second": {"600 K": -468, "900 K": -332}, "third": {"600 K": -177, "900 K": -198}}, "undoped_conductivity_over_relaxation_time_1e18_per_ohm_m_s": {"600 K": 0.0079, "900 K": 0.17}, "undoped_conductivity_over_relaxation_time_by_axis_1e18_per_ohm_m_s": {"best conducting": {"600 K": 0.011, "900 K": 0.24}, "second": {"600 K": 0.0074, "900 K": 0.17}, "third": {"600 K": 0.0052, "900 K": 0.11}}, "undoped_carriers_of_each_sign_per_cm3": {"600 K": 6.2e+16, "900 K": 1.7e+18}, "fermi_level_above_the_conduction_band_bottom_eV": {"300 K": [-0.05, 0.02, 0.14, 0.37], "600 K": [-0.17, -0.04, 0.11, 0.35], "900 K": [-0.26, -0.14, 0.05, 0.33]}, "conductivity_mass_in_electron_masses": {"300 K": [0.23, 0.24, 0.28, 0.43], "600 K": [0.27, 0.28, 0.31, 0.45], "900 K": [0.33, 0.33, 0.36, 0.49]}, "seebeck_mass_in_electron_masses": {"300 K": [0.43, 0.46, 0.73, 1.4], "600 K": [0.64, 0.66, 0.83, 1.3], "900 K": [0.84, 0.85, 0.94, 1.2]}, "highest_power_factor_over_relaxation_time_1e10_W_per_m_K2_s": {"300 K": 12, "600 K": 37, "900 K": 62}, "doping_at_that_power_factor_per_cm3": {"300 K": 7e+20, "600 K": 6e+20, "900 K": 5e+20}, "seebeck_coefficient_at_that_power_factor_microvolt_per_K": {"300 K": -48, "600 K": -95, "900 K": -134}, "with_a_coefficient_of_at_least_100_microvolt_per_K": {"highest_power_factor_over_relaxation_time_1e10_W_per_m_K2_s": {"300 K": 8.6, "600 K": 37}, "doping_at_that_power_factor_per_cm3": {"300 K": 8e+19, "600 K": 5e+20}, "seebeck_coefficient_at_that_power_factor_microvolt_per_K": {"300 K": -101, "600 K": -101}}, "gap_of_these_bands_eV": 0.74}, "ground_state": {"method": "r²SCAN+rVV10", "program": "dft", "energy_above_hull_meV_per_atom": 36, "magnetic_order": "none"}, "notes_on_the_results": {"notes": ["The undoped crystal's own electrons and holes change the coefficient by 10 μV/K or more up to 10¹⁸ per cm³ at 900 K, and the second set's often at heavier doping and lower temperature too. Those values hang on the gap, and on giving electrons and holes the same relaxation time. r²SCAN usually makes a gap too narrow. HSE06 gives these bands a gap of 0.97 eV.", "The bands have a gap of 0.74 eV, against a gap of 0.82 eV without spin–orbit coupling.", "Within 0.3 eV of their bottom, the conduction bands have minima at a point near k = (0.31, 0, 0.17) (2 valleys) and at the zone-boundary point k = (0.5, 0.5, −0.5) (2 valleys, 0.10 eV higher). Here k is in the reciprocal axes of the conventional cell. Valleys with a barrier of under 15 meV between them count as one.", "The undoped values hang on the gap, and the coefficient above all on the assumption that electrons and holes have the same relaxation time. At 600 K they hold only for a perfect crystal, since a real one's defects can outnumber so few carriers. At 300 K the gap is too wide for the sums to give them.", "The highest power factor is sought among the dopings of 10¹⁷ to 10²¹ per cm³ that give the coefficient the carriers' own sign, and leave the Fermi level within 0.5 eV of the gap. At 300 and 600 K its coefficient is under 100 μV/K in size, so the carriers' own conduction of heat would leave a poor thermoelectric.", "The remaining notes are on the crystal's structure and ground state.", "Learned potentials relaxed some other structures of this formula and put them higher, and DFT didn't calculate them, so one may still be lower."]}, "run_times": {"this_property": ["r²SCAN single point, 2 runs (10 atoms): 8 s (36 k-points) and 17 s (135 k-points) on 4 vCPUs (AMD EPYC).", "r²SCAN single point with band energies, 2 runs (10 atoms, 96 k-points): 11 s (bands at 50 k-points) and 13 s (bands at 156 k-points) on 16 vCPUs (AMD EPYC).", "r²SCAN single point with band energies (10 atoms, 96 k-points, bands at 25 k-points): 16 s on 4 vCPUs (AMD EPYC).", "r²SCAN+SOC single point with band energies, 5 runs (10 atoms, 72 k-points): from 36 s (bands at 132 k-points) to 56 s (bands at 248 k-points) on 16 vCPUs, summing to 3.5 min.", "BoltzTraP2, band interpolation and Boltzmann transport (10 atoms, 9 bands, 617 irreducible k-points): 21 s on 4 vCPUs (AMD EPYC).", "BoltzTraP2, band interpolation and search for valleys (10 atoms, 9 bands, 617 irreducible k-points): 17 s on 4 vCPUs (AMD EPYC).", "Together these used 68 vCPU-minutes."]}}